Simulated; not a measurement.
{"formula": "LuNb6Cl18", "space_group": "R-3", "property": "vacancy", "of": {"defect": "Nb vacancy", "charge": 0}, "method": {"name": "r²SCAN+rVV10 supercell, relaxed in a fixed cell", "program": "dft", "known_error": "In 25 pure metals the vacancy's energy was 0.3 eV from the measured one on average and up to 1.1 eV off, and five vacancies other than O's in compounds with a gap were 0.2 to 1.1 eV too low; no alloy or metallic compound was checked, and of magnetic compounds only two oxides, whose O vacancies were 0.3 and 0.9 eV too high."}, "notes": ["It is in a ferromagnetic supercell of 100 atoms that repeats every 13.6 Å.", "In the compound the chemical potential of Nb is at most its element's, and wherever it is lower, the vacancy costs less by as much.", "Only the neutral defect was calculated, though in a crystal with a gap a charged one may cost less.", "The remaining notes are on the crystal's structure and ground state.", "r²SCAN+rVV10 can choose the wrong magnetic order, or give one to a crystal that really has none."], "caution": "The crystal's structure or ground state is in some doubt; see the notes after the results.", "structure": {"cell": {"a": 9.215, "c": 25.175}, "sites": [["Lu", "3a", 0, 0, 0], ["Nb", "18f", 0.0421, 0.202, 0.5479], ["Cl", "18f", 0.0338, 0.2452, 0.9411], ["Cl", "18f", 0.0484, 0.2341, 0.3892], ["Cl", "18f", 0.0533, 0.2462, 0.1674]], "relaxed_in": "r²SCAN+rVV10", "starting_structure": "a calculated one from the Materials Project"}, "values": {"formation_energy_with_its_atom_put_in_its_element_eV": 4.64, "the_same_with_no_atom_moved_eV": 5.76, "element_as": "bcc Nb (space group Im-3m)", "change_of_net_moment_muB": -1.0}, "ground_state": {"method": "r²SCAN+rVV10", "program": "dft", "energy_above_hull_meV_per_atom": 0, "magnetic_order": "ferromagnetic", "kind_of_order_is_decided_in_this_method": false}, "notes_on_the_results": {"notes": ["Relaxing moves the nearest atoms: 5 Cl by between 1.61 Å inwards and 0.43 Å outwards. That counts only the distance from the site, and the whole move is up to 2.38 Å. The distances that shorten by 0.4 Å or more, to under 3.6 Å, are 1 Cl–Nb from 3.98 to 2.52 Å, 1 Cl–Nb from 4.02 to 2.63 Å, 1 Cl–Nb from 5.11 to 2.72 Å, 1 Cl–Nb from 5.11 to 3.49 Å, 1 Cl–Cl from 3.42 to 3.00 Å and 1 Cl–Cl from 4.83 to 3.06 Å. One further Cl atom moves by 0.6 Å.", "The crystal's gap in r²SCAN+rVV10 is 0.23 eV, and the vacancy leaves 1.0 empty states in it, about 0.1 eV above the valence band.", "A learned potential (PET-OMat) gave DFT its first guess, and found no other low minimum by pushing the atoms around this vacancy. Ten further starting structures for DFT had a new bond or two between the vacancy's anions, or one anion moved into the empty site. One of the second kind gave the lowest form. Also relaxed: the same site from its first guess, 0.03 eV higher (its largest move is Cl's 0.25 Å); the same site from a starting structure with an anion in the empty site, 0.19 eV higher (its largest move is Cl's 2.11 Å and its shortest new contact is Cl–Nb at 2.58 Å).", "The remaining notes are on the crystal's structure and ground state.", "In r²SCAN+rVV10, a gap as narrow as this crystal's is often half the real one, or less."]}, "run_times": {"this_property": ["The learned potential PET-OMat, relaxations of a supercell with a vacancy (99 atoms, 1 defect position): 42 s on 16 vCPUs (AMD EPYC).", "r²SCAN+rVV10 relaxation in a fixed cell, 14 runs (4 k-points, spin-polarised): from 3.0 min (99 atoms, 6 steps) to 13 min (99 atoms, 26 steps) on 16 vCPUs, summing to 97 min.", "r²SCAN+rVV10 single point, 28 runs (spin-polarised): from 10 s (25 atoms, 16 k-points) to 12 min (99 atoms, 3×3×3 k-mesh) on 16 vCPUs (Intel Xeon), summing to 85 min.", "Together these used 49 vCPU-hours.", "Its runs, timed or not, include those on the perfect crystal, but not any shared ones behind its element's energy."]}}